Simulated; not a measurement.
{"step": "SiH2OC(CH3)(CHC(CH3)(O))* → SiHOC(CH3)(CHC(CH3)(O))* + H*", "face": "CsCl-type RuSi(110)", "about": "Part of a network of reactions for the thermal atomic layer deposition of RuSi on itself. The slab was cut from the crystal at rev-vdW-DF2's lattice (a = 2.931 Å), and is 6.3 Å thick, with its lowest 50% of atoms held and Ru and Si outermost. In rev-vdW-DF2 it had the lowest surface energy of 8 endings of 5 low-index faces that aren't polar, each in its smallest cell, at chemical potentials midway between those of the film's equilibria with its two neighbouring solids. In rev-vdW-DF2's tests of this slab with Cl, CO and an adatom, a finer k-mesh than the energies' moved an energy of adsorption by up to 0.03 eV (1.5%), a wider cell (where the site was the same) by 0.02 eV (1.1%), and more held layers by 0.04 eV (2.2%), where the percentages are of those energies' mean size. The film is taken to be this form of the crystal, though it may grow in another, or be amorphous.", "method": "Plane-wave PAW DFT in our DFT code. rev-vdW-DF2 made the structures and vibrations, from starts that learned potentials proposed, and r²SCAN+rVV10, optB88-vdW and RPBE are single points on those structures. optB88-vdW is close kin to rev-vdW-DF2, so their agreement shows little, and RPBE has no dispersion, so it binds large fragments too weakly. A star marks what is adsorbed. Each fragment is alone in its cell on a clean face, where a film that grows is crowded and rough. Energies are electronic, with no zero-point energy unless they say so. The slab is Ru32Si32, with its lowest 32 atoms held, in a cell of 0.97 nm² by 22.5 Å, with a dipole correction. Its k-mesh is 2×2 shifted for structures and 3×3 for energies, which are extrapolated from a Gaussian smearing of 0.2 eV. Each energy had a search for lower electronic states. rev-vdW-DF2's also tested for a magnet, and the other methods have spin only where it found one. Wavenumbers are with the slab held still, so by the reduced mass the stretch of a bond to one of its atoms is too low, by up to about half where that atom is much the lighter. Reactants and products are each at their lowest found, and apart, from runs that aren't among those timed here. Atoms count as bonded within 1.22 times the sum of their covalent radii plus 0.1 Å, and hollows of different stacking aren't told apart.", "search": "The learned potential PET-MAD began 18 scans and 40 guesses with the bonds half made, and refined the lowest, which it also tried at 24 other places. Another learned potential climbed from 32 copies of the lowest tops. DFT tried 4 of the lowest paths, and a lower one may exist. Moves between sites and conformers are taken to be faster than the step. One calculator jumped between all these structures, which is the likely cause of any warning on its trajectory's energy.", "known_errors": ["Against 15 barriers of small molecules on Ru, Rh, Ir and NiAl, derived from measurements (three are those of functionals that match molecular beams, one of them RPBE), the mean absolute error was 0.41 eV (46% of the mean size) in rev-vdW-DF2, 0.50 (55%) in r²SCAN+rVV10, 0.35 (39%) in optB88-vdW and 0.16 (18%) in RPBE. On average rev-vdW-DF2 put the 7 from the gas 0.56 eV (77%) too low, the 5 splittings on the surface 0.29 eV (31%) too low and the 3 recombinations 0.28 eV (22%) too high. In rev-vdW-DF2, 29 differences between them of over 0.2 eV (0.87 on average) were 58% off, and 86% had the right sign. So rev-vdW-DF2 missed our pass mark (0.2 eV and 25%, with differences under 50% off and 85% right in sign). RPBE met it. Trends between faces are barely tested. No measured case had a halogen, a precursor or a large ligand, or was on Mo or a silicide.", "A random 162 steps were searched again on PET-MAD alone, about three times as hard and from another seed. In rev-vdW-DF2 its top was over 0.1 eV lower (about 14% of a typical barrier) in 24, and that much higher in 11. Only 10 of the lower ones were converged saddles that lead to the products, and those were at most 0.5 eV lower.", "As a test of the program alone, VASP made r²SCAN+rVV10 single points on the same structures for 1099 steps of smaller fragments without spin. Its barriers differed from our DFT code's by a mean 0.004 eV (0.6% of their mean size), and by at most 0.03."], "outcome": "The top is a saddle that was converged on DFT's forces, with a negative curvature along its mode. DFT relaxations from its two sides gave the structures before and after it. Those could stop at 0.05 eV/Å, so either may be a shelf and no true minimum.", "top_above_the_reactants_eV": {"rev-vdW-DF2": 0.46, "r²SCAN+rVV10": 0.55, "optB88-vdW": 0.48, "RPBE": 0.5, "range": "0.09 eV, 18% of their mean size (0.09 eV without RPBE)"}, "reaction_energy_eV": {"rev-vdW-DF2": 0.16, "r²SCAN+rVV10": 0.21, "optB88-vdW": 0.18, "RPBE": 0.2, "range": "0.05 eV, 27% of their mean size (0.05 eV without RPBE)", "signs": "agree"}, "rates": {"about": "By transition-state theory, at kT/h over the highest in free energy of the top and the two sides, with no tunnelling, diffusion or count of equivalent paths. Where two fragments meet, a constant is per site, and is to be multiplied by both coverages. The adsorbate's atoms vibrate harmonically on a rigid slab, with imaginary modes and those under 50 cm⁻¹ raised to that, which understates the entropy of what is loosely bound.", "°C": [200, 300, 400], "forward": {"rev-vdW-DF2_zero_point_change_to_the_top_eV": -0.09, "rev-vdW-DF2_prefactor_over_the_top_at_300_°C_per_s": "1.8e+13", "log10_rate_constant_per_s": {"rev-vdW-DF2": [9.3, 10.0, 10.6], "r²SCAN+rVV10": [8.3, 9.2, 9.9], "optB88-vdW": [9.0, 9.8, 10.4], "RPBE": [8.8, 9.6, 10.2], "range": [1.0, 0.8, 0.7], "range_without_RPBE": [1.0, 0.8, 0.7]}}, "backward": {"rev-vdW-DF2_zero_point_change_to_the_top_eV": -0.04, "rev-vdW-DF2_prefactor_over_the_top_at_300_°C_per_s": "8.2e+12", "log10_rate_constant_per_s": {"rev-vdW-DF2": [10.2, 10.7, 11.1], "r²SCAN+rVV10": [9.7, 10.3, 10.7], "optB88-vdW": [10.1, 10.6, 11.0], "RPBE": [10.1, 10.7, 11.0], "range": [0.5, 0.4, 0.4], "range_without_RPBE": [0.5, 0.4, 0.4]}}}, "in_rev-vdW-DF2": {"apart": {"SiH2OC(CH3)(CHC(CH3)(O))*": "C to 1 Ru and 1 Si; O to 1 Si; C to 1 Ru; Si to 2 Ru and 1 Si; H to 1 Ru", "SiHOC(CH3)(CHC(CH3)(O))*": "C to 1 Ru (×2); O to 1 Si; Si to 2 Ru and 1 Si", "H*": "H to 1 Ru"}, "along_the_path": {"before": {"eV_against_the_top_on_the_structures_mesh": -0.43, "parting_Si15–H16_Å": 1.75, "bonded": "C to 1 Ru and 1 Si; O to 1 Si; C to 1 Ru; Si to 2 Ru and 1 Si; H to 1 Ru"}, "top": {"eV_against_the_top_on_the_structures_mesh": 0.0, "parting_Si15–H16_Å": 3.49, "bonded": "C to 1 Ru (×2); O to 1 Si; Si to 2 Ru and 1 Si; H to 1 Ru"}, "after": {"eV_against_the_top_on_the_structures_mesh": -0.29, "parting_Si15–H16_Å": 4.56, "bonded": "C to 1 Ru (×2); O to 1 Si; Si to 2 Ru and 1 Si; H to 1 Ru"}}, "at_the_top": {"bonds_to_the_slab_Å": {"C5–Ru(s)": [2.25], "O6–Si(s)": [1.7], "C7–Ru(s)": [2.32], "Si15–Ru(s)": [2.37, 2.45], "Si15–Si(s)": [2.75], "H16–Ru(s)": [1.7]}, "own_bonds_Å": {"C1–C5": 1.52, "C5–O6": 1.44, "C5–C7": 1.51, "C7–C9": 1.4, "C9–C10": 1.5, "C9–O14": 1.33, "O14–Si15": 1.75, "Si15–H17": 1.5}, "bader_charge_e": -0.76, "bader_charges_e": {"C1": 0.04, "C5": 0.31, "O6": -1.28, "C7": -0.11, "C9": 0.6, "C10": 0.01, "O14": -1.35, "Si15": 1.62}, "work_function_eV": {"clean": 5.14, "with_it": 4.48}, "d_band_centre_of_the_bonded_atoms_when_clean_eV": -1.33, "largest_move_of_a_slab_atom_Å": 0.45, "wavenumbers_cm-1": "505i 89 114 132 150 178 196 203 228 240 251 268 295 324 343 383 414 467 476 524 574 601 654 771 777 825 895 941 991 1005 1017 1062 1142 1185 1319 1342 1349 1401 1413 1421 1424 1469 1544 2087 2898 2923 2970 3007 3022 3041 3049", "structure_Å": "C1 0.00 0.00 3.13; H2 0.12 1.08 2.97; H3 -0.49 -0.16 4.11; H4 0.99 -0.47 3.15; C5 -0.87 -0.60 2.04; O6 -2.15 0.07 2.03; C7 -1.23 -2.06 2.20; H8 -2.25 -2.20 2.57; C9 -0.37 -3.09 2.59; C10 -0.87 -4.35 3.23; H11 -0.65 -4.30 4.31; H12 -1.95 -4.49 3.08; H13 -0.33 -5.23 2.84; O14 0.95 -2.93 2.60; Si15 2.27 -3.79 1.85; H16 4.58 -1.25 1.26; H17 3.06 -4.13 3.08; Ru(s) -0.04 -0.25 -0.02; Si(s) -2.64 -0.13 0.42; Ru(s) -1.62 -2.64 -0.01; Si(s) 0.88 -2.57 -0.19; Ru(s) 3.35 -2.64 -0.02; Ru(s) 1.70 -5.03 -0.09; Ru(s) 5.05 -0.34 -0.10"}}, "run_times": ["a search for a fragment's poses with the learned potential PET-MAD (81 atoms): 585 s on 16 vCPUs (AMD EPYC).", "a search for a step's saddles with the learned potential PET-MAD (81 atoms): 1,095 s on 16 vCPUs (AMD EPYC).", "rev-vdW-DF2 search for a saddle and its ends in our DFT code, with the learned potential PET-MAD choosing the steps, 2 runs (81 atoms): 331 to 706 s each on 16 vCPUs (AMD EPYC, Intel Xeon).", "rev-vdW-DF2 relaxation of a slab in our DFT code (64 atoms): 22 s on 16 vCPUs (AMD EPYC).", "rev-vdW-DF2 single point on a slab in our DFT code, with a search for lower electronic states, 3 runs (64 to 81 atoms): 13 to 205 s each on 16 vCPUs (AMD EPYC).", "r²SCAN+rVV10 single point on a slab in our DFT code, with a search for lower electronic states, 2 runs (64 to 81 atoms): 57 to 190 s each on 16 vCPUs (AMD EPYC).", "optB88-vdW single point on a slab in our DFT code, with a search for lower electronic states, 2 runs (64 to 81 atoms): 25 to 27 s each on 16 vCPUs (AMD EPYC).", "RPBE single point on a slab in our DFT code, with a search for lower electronic states, 2 runs (64 to 81 atoms): 15 to 23 s each on 16 vCPUs (AMD EPYC).", "searches for saddles and their ends with a learned potential, and not DFT (81 atoms): 19 s on one shared H100.", "rev-vdW-DF2 force constants of an adsorbate by finite differences in our DFT code, 3 runs (81 atoms): 261 to 1,092 s each on 16 vCPUs (AMD EPYC, Intel Xeon)."]}